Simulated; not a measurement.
{"formula": "Ti2Pt2Cu", "space_group": "P4/mbm", "property": "optical response and colour of a metal", "method": {"name": "r²SCAN", "program": "dft", "known_error": "In our tests on 21 metals, its reflectance near 633 nm missed the measured one by 4 percentage points in the median, but by 19 to 28 in copper, TiN and AuAl₂, and in an earlier test by 38 in VN."}, "notes": ["The spectrum is that of independent particles, without local fields or spin–orbit coupling. The free electrons' damping isn't calculated, but taken as 0.1 eV. The transitions between bands are smeared by 0.1 eV, and their lifetimes, which would smooth peaks and dips, are left out.", "A reflectance is a flat surface's at normal incidence, and the colour is that of its mirror reflection in daylight. They and ε are means over polarisations. The film is free-standing and has that mean ε, and the sunlight is AM1.5G. The sphere is far smaller than the wavelength, and a value for a range is a mean over photon energy. The dip is the lowest clear local minimum from 390 to 750 nm, and its place is only rough.", "r²SCAN puts the filled d bands of Cu too high, so any transitions from them begin too low, in a true metal by some tenths of an eV.", "The lowest plasmon is taken as the first energy at which ε₁ rises through zero with an ε₂ under 2, or under 5 if that zero is sharp. The strongest peak of energy loss can lie far higher. Over 8 eV ε₁ often grazes zero, so the plasmon can be many eV wide, and another zero could have counted. Its energy hasn't been tested against measurement."], "values": {"unscreened_plasma_energy_of_free_electrons_eV": 3.75, "least_unscreened_plasma_energy_over_polarisations_eV": 3.14, "polarisation_of_plasmon_and_onset": "along c", "lowest_plasmon_eV": 11.8, "interband_onset_eV": null, "reflectance_percent": {"450 nm": 47, "550 nm": 56, "633 nm": 55, "650 nm": 56}, "permittivity_at_633_nm": {"ε1": 0.35, "ε2": 22}, "dip_in_reflectance": {"wavelength_nm": 400, "reflectance_percent": 44}, "interband_ε2": {"0.5 eV": 58, "0.75 eV": 47, "1 eV": 32, "1.25 eV": 25, "1.5 eV": 28, "2 eV": 22, "3 eV": 13, "5 eV": 12}, "colour_CIELAB": {"L*": 79, "a*": -2, "b*": 7, "C*": 7}, "sunlight_absorbed_by_an_opaque_piece_percent": 43, "daylight_through_a_10_nm_film_percent": 22, "width_of_hyperbolic_range_eV": 0.0, "absorption_of_a_small_sphere_in_water_um2_per_um3": {"400 to 700 nm": 14, "700 to 1350 nm": 4.8}, "mean_interband_ε2_from_800_to_2500_nm": 36}, "structure": {"cell": {"a": 7.318, "c": 2.968}, "sites": [["Ti", "4g", 0.1654, 0.6654, 0], ["Pt", "4h", 0.3643, 0.8643, 0.5], ["Cu", "2b", 0, 0, 0.5]], "relaxed_in": "r²SCAN", "starting_structure": "a calculated one from the Alexandria database"}, "ground_state": {"method": "r²SCAN", "program": "dft", "energy_above_hull_meV_per_atom": 145, "magnetic_order": "none"}, "notes_on_the_results": {"notes": ["The free electrons' plasma energy is 3.75 eV (3.1 across c and 4.7 along c). The plasmon is given for light polarised along c, where the crystal conducts best. That polarisation's ε₁ first rises through zero at 2.08 eV, but with an ε₂ of 25 that is too damped to count as a plasmon. The lowest zero that is sharp, or has little loss, is the plasmon at 11.80 eV.", "For light polarised along c, the ε₂ of the transitions between bands is already over 1 at 0.3 eV, the lowest energy that is looked at, so no onset is given. A clear window, in which it stays under 1 just above the plasmon, is looked for only where the plasmon lies under 5 eV.", "At 633 nm, by axis, ε is 0.95 + 21i across c and −0.85 + 25i along c. Depending on the polarisation, it reflects 54% across c and 58% along c, a contrast of 4 points.", "The absorption of a small sphere of it in water has no strong, clear peak between 0.5 and 5 eV, but rises to 45 μm² per μm³ by 5 eV. The sphere's plasmon needs ε₁ near −3.5 and a small ε₂.", "From 2.48 eV to 4.55 eV, ε₁ is negative for one polarisation and positive for another, and that is the widest of several such stretches. But to count as hyperbolic it has to be larger in size than ε₂ in both, and no such range is 0.05 eV wide. Within that stretch it comes nearest at 3.76 eV, where ε is 3.0 + 15i across c and −3.2 + 16i along c."]}, "run_times": {"this_property": ["r²SCAN single point with independent-particle optics (10 atoms, 400 k-points, 200-point k-mesh for the optics, 170 bands, k·p interpolation between the k-points): 2.6 min on 4 vCPUs (Intel Xeon)."]}}